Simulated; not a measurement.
{"formula": "Y10Ge3Te3", "space_group": "P-62m", "property": "magnetic moments under pressure", "method": {"name": "r²SCAN, from cells of slightly less and more volume with the shape and atoms relaxed, at 0 K", "program": "dft", "known_error": "In our tests of r²SCAN on three strongly magnetic metals, the net moment's fall with pressure was within 12% of the measured one in two of them, but three times too small in YFe₂, and in 29 crystals whose d ln m/d ln V was 1 or more, another meta-GGA found no magnetic order in half, and typically differed by a factor of two in the rest."}, "notes": ["The values leave out spin–orbit coupling."], "caution": "The crystal's structure or ground state is in some doubt; see the notes after the results.", "structure": {"cell": {"a": 8.786, "c": 6.249}, "sites": [["Y", "3f", 0.2482, 0, 0], ["Y", "3g", 0.7508, 0, 0.5], ["Y", "4h", "1/3", "2/3", 0.2425], ["Ge", "3f", 0.6146, 0, 0], ["Te", "3g", 0.3896, 0, 0.5]], "relaxed_in": "r²SCAN", "starting_structure": "a guess, made by putting other elements into a known structure and scaling its cell"}, "values": {"log_moment_slope_with_log_volume": 2.07, "hydrostatic_bulk_modulus_GPa": 69.3}, "ground_state": {"method": "r²SCAN", "program": "dft", "energy_above_hull_meV_per_atom": 78, "magnetic_order": "ferromagnetic"}, "notes_on_the_results": {"notes": ["With 2% less and more volume (steps of 0.02 in ln V), and the shape and atoms relaxed, in the same magnetic order, the pressure changes by +1.44 and −1.33 GPa, which is a bulk modulus of 69.3 GPa. Each 1% of volume changes a by 0.29% and c by 0.43%.", "The integral of the spin density's size, which is 0.22 μB per atom, changes by −4.57% when squeezed and by +3.71% when stretched, so d ln m/d ln V is 2.07. The net moment changes by −0.134 and +0.103 μB per formula unit.", "The remaining notes are on the crystal's structure and ground state.", "DFT often gives a metal weak moments that the real one lacks, so this one's may not be real."]}, "run_times": {"this_property": ["r²SCAN relaxation in a fixed cell, 5 runs (16 atoms, 288 k-points, spin-polarised): from 36 s (1 step) to 3.4 min (4 steps) on 16 vCPUs, summing to 8.6 min."]}}